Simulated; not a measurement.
{"formula": "Pb3SnTe4", "space_group": "Pm-3m", "property": "quasiparticle band gap", "method": {"name": "G₀W₀ from HSE06, without phonons or spin–orbit coupling", "program": "dft", "known_error": "In our tests on nine simple compounds of Tl, Pb or Bi, G₀W₀ from r²SCAN was 0.7 eV too wide on average without spin–orbit coupling, and a start from HSE06 adds about 0.25 eV."}, "notes": ["Spin–orbit coupling on Pb, Sn and Te can narrow the gap by tenths of an eV or more where their p or d states form a band edge, above all a degenerate one.", "The DFT code gives the quasiparticle levels, and our own scripts extrapolate them in plane waves and k-points and interpolate them onto a denser mesh of k-points."], "structure": {"cell": {"a": 6.454}, "sites": [["Pb", "3c", 0, 0.5, 0.5], ["Sn", "1a", 0, 0, 0], ["Te", "1b", 0.5, 0.5, 0.5], ["Te", "3d", 0.5, 0, 0]], "relaxed_in": "r²SCAN+rVV10", "starting_structure": "an ordered model of a disordered alloy, made by putting other elements into a structure from the Materials Project or the Crystallography Open Database and relaxing it with the learned potential PET-OMat"}, "values": {"band_gap_eV": 0.48, "gap_type": "direct", "valence_top_at": "R", "conduction_bottom_at": "R", "least_direct_gap_eV": 0.48, "numerical_error_eV": 0.06, "quasiparticle_weight_at_valence_top": 0.77, "quasiparticle_weight_at_conduction_bottom": 0.77, "gap_between_the_same_states_in_HSE06_eV": 0.36, "gap_between_the_same_states_with_bare_exchange_eV": 3.4, "band_gap_with_spin_orbit_eV": null}, "ground_state": {"method": "r²SCAN+rVV10", "program": "dft", "energy_above_hull_meV_per_atom": 5, "band_gap_eV": 0.2, "band_gap_with_spin_orbit_eV": 0.0, "magnetic_order": "none"}, "notes_on_the_results": {"notes": ["On 54 k-points, with the screening and the empty bands cut off at 100 eV, G₀W₀'s gap is an unconverged 0.34 eV. Extrapolating the mesh, from 32 and 54 points, changes that by +0.01 eV. Extrapolating the basis, by runs with harder PAW files and cutoffs of up to 260 eV on a coarser mesh, and by a remainder that is fitted to higher cutoffs in small cells, changes it by +0.14 eV. The numerical error is about ±0.06 eV, mostly from the basis.", "The gap with spin–orbit coupling isn't given as a value. The coupling leaves r²SCAN with little or no gap. Adding its shifts all the same would leave 0.11 eV, which may be far out."]}, "run_times": {"this_property": ["G₀W₀@HSE06 quasiparticle energies with their ground state, 5 runs (8 atoms): from 20 s (2 k-points, 733 bands, 105 eV screening cutoff) to 82 s (2 k-points, 2,636 bands, 260 eV screening cutoff) on 16 vCPUs (AMD EPYC), summing to 3.3 min.", "G₀W₀@HSE06 quasiparticle energies with their ground state (8 atoms, 2 k-points, 671 bands, 100 eV screening cutoff): 15 s on 4 vCPUs (AMD EPYC).", "r²SCAN+rVV10 single point with band energies, 2 runs (8 atoms, 5×5×5 k-mesh): 6 s (bands at 1 k-point) and 7 s (bands at 8 k-points) on 4 vCPUs (AMD EPYC).", "r²SCAN single point, 2 runs (8 atoms): 3 s (32 k-points) and 5 s (128 k-points) on 4 vCPUs (AMD EPYC).", "r²SCAN single point with band energies, 4 runs (8 atoms, 5×5×5 k-mesh): from 4 s (bands at 2 k-points) to 10 s (bands at 1 k-point) on 4 vCPUs, summing to 29 s.", "r²SCAN+SOC single point with band energies (8 atoms, 54 k-points, with a search for the band edges over many further k-points): 12 s on 16 vCPUs (AMD EPYC).", "Together these used 60 vCPU-minutes."]}}